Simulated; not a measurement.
{"formula": "GeSi7", "space_group": "P-43m", "property": "second-order optical susceptibility", "method": {"name": "r²SCAN perturbation theory to third order, for the electrons at low frequency with the ions held", "program": "The DFT code, with our own scripts for the figures over directions", "known_error": "The error of these figures isn't known, since our tests against measurement counted no such run."}, "notes": ["The response has local fields but no excitons, and keeps r²SCAN's own gap, which is about 0.6 eV on its k-mesh, though a mesh can miss the band edges.", "A direction in square brackets is a lattice vector's."], "caution": "Some of these results are doubtful; see the notes after them.", "values": {"powder_d_pm_per_V": null, "largest_d_with_pump_and_harmonic_polarised_alike_pm_per_V": null}, "structure": {"cell": {"a": 5.469}, "sites": [["Ge", "1a", 0, 0, 0], ["Si", "3c", 0, 0.5, 0.5], ["Si", "4e", 0.2525, 0.2525, 0.2525]], "relaxed_in": "r²SCAN", "starting_structure": "a calculated one from the Materials Project"}, "ground_state": {"method": "r²SCAN", "program": "dft", "energy_above_hull_meV_per_atom": 4, "magnetic_order": "none"}, "notes_on_the_results": {"notes": ["This run failed a check, so its figures are only in these notes, as calculated, and aren't given as values. In r²SCAN the least direct gap is only 0.59 eV, which is too small for us to rely on a response of third order.", "d = χ⁽²⁾/2 in pm/V, with x, y and z along a, b and c: d₁₄ = +4.33, and symmetry gives the rest.", "Kurtz and Perry's root mean square over orientations, as for a powder, is 3.66 pm/V. With the pump and its harmonic polarised alike, d reaches 4.99 pm/V, along [111].", "The electrons' refractive index at low frequency is 3.471. Miller's ratio, the powder's d over the cube of the mean susceptibility of 11.0, is 0.003 pm/V. The run bounds its own numerical error at 0.01 pm/V in an entry of d.", "The remaining notes are on the crystal's structure and ground state.", "At its size, the gap in r²SCAN is typically 20 to 40% too narrow, by our tests, and can be under half the real one."]}, "run_times": {"this_property": ["r²SCAN DFPT Raman tensors and χ⁽²⁾ with their ground state (8 atoms, 5×5×5 k-mesh, 8×8×8 k-mesh for the density and further k-points of its own for the field's response): 53 s on 16 vCPUs (AMD EPYC)."]}}